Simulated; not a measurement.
{"formula": "C2H3F2NO", "space_group": "P2_1/c", "property": "Bader charges", "method": {"name": "r²SCAN+rVV10, with Bader's analysis of the density", "program": "our DFT code", "known_error": "In our tests on over 100 crystals, our DFT code's and VASP's mean charges of an element differed by 0.01 e in the median, and by about 0.3 e at most, in perchlorates, where our DFT code's match a calculation with all the electrons."}, "notes": ["Sites are numbered by element in the order of the structure's list, and are given only where an element's atoms differ by 0.05 e or more.", "A Bader charge is not an oxidation state: in a salt it's usually smaller, and in an alloy it also counts how the atoms share the space.", "Our own script averages the atoms' charges, and gives any maximum of the density on a bond between two like atoms of a non-metal or metalloid to those atoms.", "The remaining notes are on the crystal's structure and ground state.", "In a crystal of molecules, the gap in r²SCAN+rVV10 was typically 35 to 45% narrower than by G₀W₀ in our tests."], "values": {"mean_charges_e": {"C": 1.39, "H": 0.39, "O": -1.25, "N": -1.33, "F": -0.68}, "charges_of_unlike_sites_e": {"C1": 1.16, "C2": 1.61, "H1": 0.15, "H2": 0.5, "H3": 0.51}, "mean_basin_volumes_Å3": {"C": 5.1, "H": 3.2, "O": 15.9, "N": 15.6, "F": 14.3}}, "structure": {"cell": {"a": 5.107, "b": 11.815, "c": 6.997, "beta": 130.69}, "sites": [["C", "4e", 0.1095, 0.1802, 0.4605], ["C", "4e", 0.2659, 0.1018, 0.6862], ["H", "4e", 0.1603, 0.2309, 0.0145], ["H", "4e", 0.3031, 0.5132, 0.5477], ["H", "4e", 0.3041, 0.5784, 0.7746], ["O", "4e", 0.1022, 0.0824, 0.7568], ["N", "4e", 0.4208, 0.5639, 0.7025], ["F", "4e", 0.2376, 0.6644, 0.2136], ["F", "4e", 0.2439, 0.1552, 0.3486]], "relaxed_in": "r²SCAN+rVV10", "starting_structure": "a measured one from the Crystallography Open Database"}, "ground_state": {"method": "r²SCAN+rVV10", "program": "our DFT code", "energy_above_hull_meV_per_atom": 193, "magnetic_order": "none"}, "notes_on_the_results": {"notes": ["The remaining notes are on the crystal's structure and ground state.", "Its volume ends 12% smaller and its cell's b ends 8% shorter than in the measured structure from which it began. The calculation leaves out thermal and zero-point expansion."]}, "run_times": {"this_property": ["Our DFT code, r²SCAN+rVV10 single point with Bader charges (36 atoms, 112 k-points): 18 s on 16 vCPUs (AMD EPYC)."]}}